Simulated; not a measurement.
{"material": "amorphous SiO₂/largely crystalline HfO₂ with an oxide layer of 50% Ge and 50% La", "family": "dipole layers between amorphous silica and largely crystalline hafnia", "design": {"dopant": "Ge", "codopant": "La", "share": 50}, "added_cations_1e14_per_cm2": {"Ge": 3.63, "La": 3.63}, "method": "Learned potentials made this structure. NEP89 quenched the two films, and PET-MAD relaxed them, and then, with every mass set to 25 u, melted the middle of the stack at 5000 K, held it at 3200 K for 4.5 ps, cooled it to 1400 K in 9 ps and then to 100 K, and relaxed it. r²SCAN at 500 eV (PAW, Γ point, dipole correction) then relaxed it for up to 12 steps, towards 0.12 eV/Å. Atoms tagged 0 stayed where the potentials put them, and those tagged 2 moved as one body. The undoped stacks' and crystalline oxides' values were calculated beforehand in the DFT code, with the same PAW files. A threshold shift is the vacuum step of a blank, which is the same stack with a layer of HfO₂, less this stack's.", "check_against_measurements": "This method missed its check: for six elements, differences between mean shifts were 0.32 V off, where 0.25 was allowed and predicting no change gives 0.44. That supports a large change's direction, and not its size. The other quantities are unchecked. No measured shift was compared for Ge.", "limits": "There is no silicon channel, gate metal or fixed charge, and the layer was put at the interface by hand. The potentials have no explicit long-range electrostatics. PET-MAD's energies favour large dipoles more than r²SCAN's do, so it probably exaggerates differences between layers. The slab's free faces can set its gap. The melt's height is fixed by an assumed volume for each oxide, which the added thickness mostly repeats.", "note": "This is one small glass. Its step scatters from glass to glass by 0.6 to 1.2 V, depending on the layer, so only the mean of many is a prediction. A state's shares are as the DFT code divides it among the atoms, and another division would give other shares.", "zero_of_the_shifts": "The blank only adds HfO₂ to HfO₂, which should shift nothing, yet its vacuum step lies 0.26 ± 0.05 V from that of the stack with no layer, for an unknown cause. So the zero of these shifts is unsure by about that much, and those from the blank were mostly more negative than the measured ones.", "threshold_shift_of_all_cells_V": {"mean": -0.325, "standard_error": 0.071, "cells": 128, "mean_from_the_stack_with_no_layer": -0.06}, "r2SCAN": {"vacuum_step_hafnia_less_silica_eV": -0.83, "slab_gap_eV": 4.145, "highest_filled_state_shares": {"Si": 0.0, "O": 0.96, "Hf": 0.04, "Ge": 0.0, "La": 0.0}, "lowest_empty_state_shares": {"Si": 0.01, "O": 0.57, "Hf": 0.21, "Ge": 0.13, "La": 0.08}, "threshold_shift_V": -0.698, "largest_force_left_eV_per_angstrom": 0.083, "dopants": {"Ge": {"effective_coordination_number": 4.11, "oxygen_bond_angstrom": 1.777, "share_of_its_oxygens_on_Si": 0.41, "share_of_its_oxygens_on_Hf": 0.47}, "La": {"effective_coordination_number": 5.42, "oxygen_bond_angstrom": 2.434, "share_of_its_oxygens_on_Si": 0.4, "share_of_its_oxygens_on_Hf": 0.5}}, "Si_O_Si_bridges": 43, "oxygens_on_one_Si": 11, "O_O_bonds": 0}, "structure_from_the_learned_potentials": {"cell_angstrom": [10.5, 10.5, 29.0], "elements": "Si O O O O O O O O O Si O Si O O Si Si Si O O O O Si O O O O O Si O O Si O O O Si Si O O O O O O O O Si O Si O O Si Si Si O Si Si Si Si O O Si O O Si O O O Si O O Si O O O Hf Hf Hf O O Hf Hf O O O O Hf O O O Hf O O Hf O O O Hf O O Hf Hf Hf O Hf O O O O Hf O Hf O O O Hf Hf O O O O Hf O Hf O Hf O O O O Hf O O O O O O O Hf O O O O Hf Hf Ge O O O O O Ge O O O Ge La O La La La Ge O O O O O", "tags": "1011111110001011000010010010010011111100010010001011111110001100110001112112111111112222111212121212212112212222211121222121221212221121112112221111111111111111111111", "positions_angstrom": [[5.849, 3.666, 11.326], [1.604, 3.578, 8.419], [8.992, 1.536, 9.554], [9.875, 3.842, 9.95], [7.294, 3.332, 10.508], [8.285, 9.638, 9.586], [9.271, 8.126, 11.406], [5.699, 4.953, 10.265], [5.234, 10.266, 10.67], [5.848, 6.997, 8.782], [1.526, 3.075, 6.886], [8.261, 9.441, 5.155], [8.776, 2.8, 10.56], [1.726, 1.472, 6.821], [9.392, 5.68, 12.005], [2.161, 6.659, 10.591], [8.939, 3.014, 5.801], [4.393, 4.19, 6.828], [9.164, 0.213, 7.278], [5.529, 4.785, 5.77], [3.501, 1.414, 9.543], [5.599, 0.946, 5.984], [9.341, 0.075, 5.66], [9.561, 9.784, 16.536], [7.541, 5.536, 7.339], [2.897, 3.779, 6.223], [8.314, 6.732, 14.114], [0.413, 10.182, 5.399], [8.28, 0.438, 8.599], [2.124, 7.267, 12.075], [4.138, 5.215, 8.061], [7.196, 8.347, 5.787], [1.529, 5.184, 10.58], [6.899, 4.984, 15.114], [0.377, 9.881, 10.011], [9.492, 1.207, 13.065], [1.502, 9.051, 9.202], [6.065, 4.472, 12.751], [1.435, 9.415, 7.639], [3.192, 10.084, 5.75], [8.231, 4.339, 5.098], [9.175, 2.487, 12.111], [5.116, 2.912, 7.524], [6.744, 0.899, 8.313], [8.397, 6.598, 9.526], [7.1, 5.345, 5.78], [7.702, 2.66, 6.825], [7.386, 6.855, 8.283], [2.912, 9.399, 9.879], [7.171, 6.848, 5.099], [0.972, 3.853, 9.883], [4.833, 5.889, 9.355], [3.12, 2.217, 10.892], [6.032, 2.068, 12.137], [4.11, 10.401, 9.499], [8.494, 6.708, 11.124], [9.474, 9.557, 10.689], [1.708, 10.411, 6.382], [7.702, 8.119, 7.317], [9.097, 1.572, 5.009], [9.709, 5.986, 13.62], [7.063, 6.884, 11.88], [4.488, 10.1, 7.979], [6.295, 1.896, 7.122], [1.257, 7.489, 9.514], [3.269, 1.206, 12.186], [5.653, 8.899, 5.805], [4.717, 10.113, 6.37], [10.487, 3.394, 6.312], [1.572, 2.701, 10.906], [1.912, 7.098, 13.674], [3.689, 6.669, 10.156], [4.658, 5.942, 23.99], [0.177, 4.604, 18.11], [7.642, 7.647, 19.904], [6.096, 9.445, 22.464], [4.87, 5.245, 18.651], [9.244, 10.459, 12.003], [1.285, 7.946, 18.053], [0.188, 2.516, 18.685], [5.289, 9.715, 18.587], [4.151, 0.974, 18.609], [1.681, 1.264, 18.032], [5.248, 10.087, 13.443], [2.216, 5.944, 23.939], [0.846, 2.444, 22.458], [9.908, 9.444, 23.99], [4.982, 0.695, 22.172], [1.086, 9.622, 20.121], [6.832, 3.4, 16.26], [1.212, 2.291, 20.313], [10.23, 7.694, 22.176], [4.035, 9.537, 15.039], [4.983, 7.693, 22.177], [0.287, 7.183, 13.872], [10.232, 4.195, 22.174], [2.512, 0.634, 19.824], [2.216, 2.444, 23.932], [10.182, 4.625, 14.283], [8.762, 4.193, 23.567], [6.099, 2.444, 22.469], [7.482, 4.038, 19.961], [9.908, 5.944, 23.99], [10.223, 9.262, 18.342], [8.848, 9.26, 19.876], [4.982, 4.193, 22.176], [2.258, 0.692, 21.977], [8.957, 2.764, 19.728], [0.847, 5.945, 22.464], [2.216, 9.448, 23.937], [3.51, 4.192, 23.564], [7.467, 2.447, 23.946], [7.51, 4.19, 21.983], [3.635, 9.337, 19.818], [3.404, 2.113, 16.96], [2.279, 7.815, 19.812], [7.51, 0.699, 21.983], [3.625, 3.803, 18.231], [7.509, 7.694, 21.982], [4.657, 9.443, 23.988], [3.51, 0.692, 23.562], [5.181, 2.514, 16.112], [6.096, 5.943, 22.466], [9.21, 7.327, 18.265], [3.511, 7.692, 23.566], [7.466, 9.447, 23.937], [4.69, 8.951, 16.786], [2.26, 4.196, 21.978], [3.429, 6.458, 19.08], [8.761, 7.693, 23.566], [9.91, 2.442, 23.987], [10.23, 0.693, 22.172], [3.212, 0.666, 15.53], [6.282, 7.764, 18.502], [4.657, 2.441, 23.991], [6.454, 2.357, 20.335], [4.751, 5.892, 16.806], [7.919, 0.717, 19.826], [7.467, 5.945, 23.939], [8.711, 5.743, 20.072], [0.859, 6.306, 20.262], [2.259, 7.694, 21.982], [0.847, 9.444, 22.462], [8.762, 0.693, 23.567], [8.248, 0.284, 15.963], [9.702, 0.748, 18.712], [2.146, 3.401, 16.002], [5.775, 7.333, 14.137], [7.085, 9.506, 15.557], [6.797, 4.351, 18.032], [10.135, 5.974, 19.06], [6.167, 5.758, 20.298], [2.397, 5.683, 14.295], [6.942, 0.31, 18.164], [6.647, 5.909, 13.504], [2.399, 5.615, 16.683], [2.618, 8.295, 14.499], [6.677, 7.188, 16.328], [1.516, 3.348, 13.795], [7.401, 9.005, 13.261], [4.982, 0.727, 12.163], [0.388, 1.41, 13.756], [8.374, 0.672, 14.145], [4.139, 3.416, 11.156], [8.24, 1.989, 16.404], [6.395, 9.508, 20.371]]}, "structure_after_r2SCAN": {"cell_angstrom": [10.5, 10.5, 29.0], "elements": "Si O O O O O O O O O Si O Si O O Si Si Si O O O O Si O O O O O Si O O Si O O O Si Si O O O O O O O O Si O Si O O Si Si Si O Si Si Si Si O O Si O O Si O O O Si O O Si O O O Hf Hf Hf O O Hf Hf O O O O Hf O O O Hf O O Hf O O O Hf O O Hf Hf Hf O Hf O O O O Hf O Hf O O O Hf Hf O O O O Hf O Hf O Hf O O O O Hf O O O O O O O Hf O O O O Hf Hf Ge O O O O O Ge O O O Ge La O La La La Ge O O O O O", "tags": "1011111110001011000010010010010011111100010010001011111110001100110001112112111111112222111212121212212112212222211121222121221212221121112112221111111111111111111111", "positions_angstrom": [[5.842, 3.63, 11.3], [1.604, 3.578, 8.419], [9.022, 1.524, 9.53], [9.846, 3.846, 9.913], [7.25, 3.231, 10.454], [8.272, 9.619, 9.558], [9.246, 8.095, 11.407], [5.721, 4.932, 10.243], [5.196, 10.252, 10.709], [5.848, 6.997, 8.782], [1.526, 3.075, 6.886], [8.261, 9.441, 5.155], [8.761, 2.786, 10.524], [1.726, 1.472, 6.821], [9.364, 5.629, 11.97], [2.16, 6.643, 10.595], [8.939, 3.014, 5.801], [4.393, 4.19, 6.828], [9.164, 0.213, 7.278], [5.529, 4.785, 5.77], [3.474, 1.39, 9.537], [5.599, 0.946, 5.984], [9.341, 0.075, 5.66], [9.462, 9.829, 16.582], [7.541, 5.536, 7.339], [2.897, 3.779, 6.223], [8.258, 6.556, 14.123], [0.413, 10.182, 5.399], [8.28, 0.438, 8.599], [2.084, 7.249, 12.081], [4.138, 5.215, 8.061], [7.196, 8.347, 5.787], [1.514, 5.176, 10.568], [6.656, 4.943, 15.185], [0.363, 9.835, 10.021], [9.448, 1.177, 13.001], [1.498, 9.032, 9.2], [6.09, 4.417, 12.73], [1.435, 9.415, 7.639], [3.192, 10.084, 5.75], [8.231, 4.339, 5.098], [9.148, 2.475, 12.074], [5.116, 2.912, 7.524], [6.744, 0.899, 8.313], [8.395, 6.587, 9.517], [7.1, 5.345, 5.78], [7.702, 2.66, 6.825], [7.386, 6.855, 8.283], [2.906, 9.381, 9.879], [7.171, 6.848, 5.099], [0.944, 3.855, 9.873], [4.84, 5.88, 9.36], [3.087, 2.223, 10.864], [5.995, 2.038, 12.145], [4.1, 10.386, 9.503], [8.472, 6.679, 11.121], [9.446, 9.517, 10.675], [1.708, 10.411, 6.382], [7.702, 8.119, 7.317], [9.097, 1.572, 5.009], [9.664, 5.868, 13.594], [7.046, 6.855, 11.874], [4.488, 10.1, 7.979], [6.295, 1.896, 7.122], [1.279, 7.463, 9.491], [3.203, 1.233, 12.18], [5.653, 8.899, 5.805], [4.717, 10.113, 6.37], [10.487, 3.394, 6.312], [1.541, 2.695, 10.876], [1.841, 7.054, 13.675], [3.698, 6.639, 10.188], [4.285, 5.87, 24.082], [-0.217, 4.546, 18.19], [7.255, 7.59, 19.989], [5.724, 9.374, 22.555], [4.629, 5.381, 18.658], [9.152, 10.438, 11.955], [0.911, 7.865, 18.143], [-0.175, 2.468, 18.772], [4.933, 9.678, 18.67], [3.805, 0.952, 18.738], [1.369, 1.288, 18.124], [5.088, 10.133, 13.519], [1.843, 5.872, 24.03], [0.473, 2.373, 22.55], [9.535, 9.372, 24.081], [4.609, 0.623, 22.264], [0.712, 9.559, 20.191], [6.571, 3.358, 16.329], [0.821, 2.221, 20.414], [9.858, 7.623, 22.267], [3.762, 9.678, 15.052], [4.61, 7.622, 22.268], [0.214, 7.089, 13.865], [9.859, 4.123, 22.266], [2.141, 0.587, 19.914], [1.843, 2.373, 24.023], [10.157, 4.504, 14.23], [8.389, 4.121, 23.659], [5.726, 2.372, 22.56], [7.107, 3.973, 20.049], [9.535, 5.872, 24.081], [9.876, 9.212, 18.436], [8.458, 9.206, 19.932], [4.609, 4.121, 22.267], [1.885, 0.62, 22.068], [8.583, 2.712, 19.81], [0.474, 5.873, 22.555], [1.843, 9.376, 24.028], [3.137, 4.12, 23.656], [7.094, 2.375, 24.037], [7.137, 4.118, 22.074], [3.248, 9.284, 19.846], [3.144, 2.15, 17.121], [1.911, 7.748, 19.898], [7.137, 0.628, 22.075], [3.435, 3.874, 18.261], [7.136, 7.622, 22.074], [4.284, 9.372, 24.079], [3.137, 0.621, 23.653], [4.9, 2.519, 16.173], [5.723, 5.871, 22.557], [8.829, 7.284, 18.329], [3.138, 7.621, 23.657], [7.094, 9.376, 24.028], [4.536, 9.09, 16.739], [1.887, 4.124, 22.069], [3.066, 6.449, 19.087], [8.388, 7.622, 23.658], [9.537, 2.371, 24.079], [9.858, 0.622, 22.263], [2.908, 0.784, 15.571], [5.888, 7.652, 18.556], [4.284, 2.37, 24.082], [6.089, 2.302, 20.439], [4.456, 5.992, 16.8], [7.571, 0.686, 19.923], [7.094, 5.873, 24.03], [8.344, 5.688, 20.156], [0.482, 6.248, 20.338], [1.886, 7.622, 22.073], [0.474, 9.372, 22.554], [8.389, 0.622, 23.658], [8.186, 0.259, 15.854], [9.358, 0.697, 18.813], [1.872, 3.415, 16.147], [5.728, 7.291, 14.073], [7.069, 9.43, 15.487], [6.489, 4.322, 18.096], [9.756, 5.927, 19.128], [5.814, 5.725, 20.393], [2.339, 5.649, 14.307], [6.545, 0.308, 18.318], [6.614, 5.844, 13.531], [2.115, 5.641, 16.73], [2.476, 8.298, 14.501], [6.428, 7.213, 16.332], [1.535, 3.212, 13.905], [7.25, 8.962, 13.188], [4.906, 0.735, 12.184], [0.363, 1.313, 13.669], [8.326, 0.672, 14.091], [4.14, 3.393, 11.111], [7.957, 1.912, 16.409], [6.003, 9.387, 20.456]]}, "run_times": ["melt and quench of 2 cells with the learned potential PET-MAD, 64 runs (166 atoms): 2,904 to 7,029 s each on 4 vCPUs (AMD EPYC, Intel Xeon).", "r²SCAN relaxation, 128 runs (166 atoms): 100 to 1,535 s each on 16 vCPUs (AMD EPYC, Intel Xeon).", "HSE06 single point, 4 runs (166 atoms): 404 to 807 s each on 16 vCPUs (AMD EPYC, Intel Xeon)."]}